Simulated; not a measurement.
{"formula": "La2Os2Ge2C", "space_group": "C2/m", "property": "orbital make-up of the electronic states", "method": {"name": "r²SCAN, with Löwdin's projections of the states", "program": "our DFT code", "known_error": "In our tests on 61 crystals, our DFT code and VASP agreed within 0.05 eV on a centre and 1 point on a share nine times in ten, but another choice of orbitals often changes a share by 10 to 60% of itself, and typically moves a centre by 0.1 eV, or by 0.3 for an early metal's d and 0.7 for a metal's p."}, "notes": ["Our DFT code projects the states on free atoms' orbitals, made orthogonal by Löwdin's method, and our own script averages over energy, so counts and shares are approximate.", "A shell's centre is the mean energy of the middle 80% of its filled states, over all its element's atoms, and its marks are the means around their 10% and 90% points. Its count includes its share of the bonds, so a formally empty shell has one too.", "Energies are from the Fermi level, and states are counted down to −12 eV, or −17 for La 5d, Ge 4s, Ge 4p and C 2p. A shell may have gaps between its marks, so its centre is a mean and needn't be a level. Weight in a distant band can pull a mark far out, and the centre too.", "Densities of states are of both spins, and are converged to about 5%, except beside narrow peaks and in dips. Those at the Fermi level are averaged over about 0.1 eV, so beside a steep edge they take in its tail.", "The rest of the states lies in shells that aren't named, such as most elements' outer s, or in no orbital, as between the atoms. Most metals' empty p shells aren't projected on, so their neighbours' counts and shares take in part of that weight.", "The d shell of La is wide enough to take in part of the neighbours' states, so its weight in the filled states and at the Fermi level can be too high.", "The f shell of La is empty in the free atom, so its count is mixed in from other states, and its weight in the filled states and at the Fermi level depends much on the projection.", "These states are calculated without spin–orbit coupling, which would split Os 5d."], "values": {"filled_shells": {"La 5d": {"electrons_per_atom": 2.1, "centre_eV": -2.68, "lower_mark_eV": null, "upper_mark_eV": -0.3}, "La 4f": {"electrons_per_atom": 0.2, "centre_eV": -2.07, "lower_mark_eV": -6.0, "upper_mark_eV": -0.2}, "Os 5d": {"electrons_per_atom": 6.9, "centre_eV": -3.07, "lower_mark_eV": -6.2, "upper_mark_eV": -1.0}, "Ge 4s": {"electrons_per_atom": 1.4, "centre_eV": -9.09, "lower_mark_eV": -10.0, "upper_mark_eV": -4.8}, "Ge 4p": {"electrons_per_atom": 2.8, "centre_eV": -3.23, "lower_mark_eV": -5.3, "upper_mark_eV": -1.1}, "C 2p": {"electrons_per_atom": 3.0, "centre_eV": -4.57, "lower_mark_eV": -6.0, "upper_mark_eV": -2.1}}, "states_at_the_fermi_level_per_eV_per_atom": 0.49, "mean_states_per_eV_per_atom_in_ranges_from_the_fermi_level": {"−1.5 to 0 eV": 0.56, "−0.3 to 0 eV": 0.56, "0 to 0.3 eV": 0.31, "0 to 1.5 eV": 0.45}, "shares_at_the_fermi_level_percent": {"La 5d": 36, "Os 5d": 33, "Ge 4p": 14, "La 4f": 4, "C 2p": 3, "Ge 4s": 2, "the rest": 7}, "states_at_the_fermi_level_per_eV_per_atom_of_its_element": {"La 5d": 0.62, "La 4f": 0.076, "Os 5d": 0.57, "Ge 4s": 0.026, "Ge 4p": 0.24, "C 2p": 0.11}}, "structure": {"cell": {"a": 11.415, "b": 4.222, "c": 7.243, "beta": 127.49}, "sites": [["La", "4i", 0.4406, 0, 0.7007], ["Os", "4i", 0.1925, 0, 0.0844], ["Ge", "4i", 0.1736, 0, 0.7236], ["C", "2a", 0, 0, 0]], "relaxed_in": "r²SCAN", "starting_structure": "a calculated one from the Alexandria database"}, "ground_state": {"method": "r²SCAN", "program": "our DFT code", "energy_above_hull_meV_per_atom": 0, "magnetic_order": "none"}, "notes_on_the_results": {"notes": ["Part of La 5d lies far down, among the s bands, which pull its lower mark down to −8.3 eV, so that isn't given as a value.", "Within 1.5 eV of the Fermi level the density of states, per eV and atom and averaged over about 0.1 eV, is highest (0.79) at −1.30 eV. Within 1.5 eV of the Fermi level it is lowest (0.29) at +0.25 eV."]}, "run_times": {"this_property": ["Our DFT code, r²SCAN single point with density of states (7 atoms, 10×10×10 k-mesh, 18×18×18 k-mesh for the density of states): 6.3 min on 16 vCPUs (Intel Xeon)."]}}